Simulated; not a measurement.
{"formula": "KSrF4", "space_group": "I4_1/amd", "property": "optical response and colour of a metal", "method": {"name": "r²SCAN", "program": "dft", "known_error": "In our tests on 21 metals, its reflectance near 633 nm missed the measured one by 4 percentage points in the median, but by 19 to 28 in copper, TiN and AuAl₂, and in an earlier test by 38 in VN."}, "notes": ["The spectrum is that of independent particles, without local fields or spin–orbit coupling. The free electrons' damping isn't calculated, but taken as 0.1 eV. The transitions between bands are smeared by 0.1 eV, and their lifetimes, which would smooth peaks and dips, are left out.", "A reflectance is a flat surface's at normal incidence, and the colour is that of its mirror reflection in daylight. They and ε are means over polarisations. The film is free-standing and has that mean ε, and the sunlight is AM1.5G. The sphere is far smaller than the wavelength, and a value for a range is a mean over photon energy.", "The lowest plasmon is taken as the first energy at which ε₁ rises through zero with an ε₂ under 2, or under 5 if that zero is sharp. The strongest peak of energy loss can lie far higher.", "The remaining notes are on the crystal's structure and ground state.", "r²SCAN can give a metal moments that are too large, or that the real one lacks, and can choose the wrong order."], "caution": "Some of these results are doubtful; see the notes after them.", "values": {"unscreened_plasma_energy_of_free_electrons_eV": 1.54, "least_unscreened_plasma_energy_over_polarisations_eV": 0.12, "polarisation_of_plasmon_and_onset": "along c", "lowest_plasmon_eV": 2.78, "interband_onset_eV": null, "width_of_clear_window_above_plasmon_eV": 9.41, "reflectance_percent": {"450 nm": 26, "550 nm": 29, "633 nm": 29, "650 nm": 29}, "permittivity_at_633_nm": {"ε1": 0.63, "ε2": 0.19}, "interband_ε2": {"0.5 eV": 0.5, "0.75 eV": 0.13, "1 eV": 0.24, "1.25 eV": 0.56, "1.5 eV": 0.34, "2 eV": 0.14, "3 eV": 0.0, "5 eV": 0.0}, "colour_CIELAB": {"L*": 61, "a*": -5, "b*": 11, "C*": 12}, "sunlight_absorbed_by_an_opaque_piece_percent": 72, "daylight_through_a_10_nm_film_percent": 99, "width_of_hyperbolic_range_eV": 2.45, "absorption_of_a_small_sphere_in_water_um2_per_um3": {"400 to 700 nm": 4.4, "700 to 1350 nm": 25}, "mean_interband_ε2_from_800_to_2500_nm": 0.32}, "structure": {"origin_choice": 2, "cell": {"a": 6.369, "c": 10.152}, "sites": [["K", "4a", 0, 0.75, 0.125], ["Sr", "4b", 0, 0.25, 0.375], ["F", "16f", 0.2732, 0, 0]], "relaxed_in": "r²SCAN", "starting_structure": "a calculated one from the Alexandria database"}, "ground_state": {"method": "r²SCAN", "program": "dft", "energy_above_hull_meV_per_atom": 96, "magnetic_order": "ferromagnetic", "kind_of_order_is_decided_in_this_method": false}, "notes_on_the_results": {"notes": ["The free electrons' plasma energy is 1.54 eV (0.1 across c and 2.7 along c). The plasmon is given for light polarised along c, where the crystal conducts best. With the transitions between bands, the lowest plasmon lies at 2.78 eV, where that polarisation's ε₁ rises through zero and ε₂, with the free electrons' part, is 0.04. By axis, the lowest plasmons are: none under 8 eV across c and 2.78 eV along c.", "Up to 8 eV, the mean ε₂ of the transitions between bands has a local peak of 0.56 at 1.3 eV. For light polarised along c, the ε₂ of the transitions between bands is already over 1 at 0.3 eV, the lowest energy that is looked at, so no onset is given. But it falls under 1 higher up. Counting only energies below 5 eV, it stays there longest from 1.36 eV, and that stretch ends at 12.20 eV. It stays under 1 from the plasmon up to 12.20 eV, which is a clear window of 9.41 eV.", "At 633 nm, by axis, ε is 1.9 + 0.09i across c and −1.9 + 0.39i along c. Depending on the polarisation, it reflects 3% across c and 83% along c, a contrast of 80 points.", "Between 0.5 and 5 eV, a small sphere of it in water absorbs with its most prominent peak at 1.61 eV, where its cross-section for each volume is 96 μm² per μm³ and ε is −3.5 + 0.60i for the polarisation that absorbs most. The sphere's plasmon needs ε₁ near −3.5 and a small ε₂.", "From 0.3 eV, the lowest energy that is looked at, to 2.75 eV the crystal is hyperbolic: ε₁ is negative for one polarisation and positive for another, and in both larger in size than ε₂. The loss matters least at 0.81 eV, where ε is 2.1 + 0.05i across c and −18 + 1.6i along c. Its upper end is set by the negative ε₁, and just beyond it ε is −0.04 + 0.04i along c.", "These are the figures of the magnetic order that is given, and can change much with that order. The plasma energy and colour can be far off if the moments are false. Its free electrons move almost only along one direction. Such a metal often opens a gap by a Peierls distortion, which needs a larger cell or less symmetry than the relaxation allows.", "The remaining notes are on the crystal's structure and ground state.", "The magnetic order is undecided, since the lowest states are too close to rank with confidence.", "The crystal's carriers and moments are those of holes in its anions' p bands. A functional without exact exchange spreads such holes too far, and so can a hybrid on the same symmetric structure. A real crystal would probably trap them, on single anions or in bonds between two, and not be a magnetic metal."]}, "run_times": {"this_property": ["r²SCAN single point with independent-particle optics (12 atoms, 432 k-points, 120 bands, k·p interpolation between the k-points, spin-polarised): 27 s on 16 vCPUs (AMD EPYC)."]}}